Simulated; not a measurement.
{"formula": "MgWO4", "space_group": "P2/c", "property": "relaxed structure and ground state", "method": {"name": "PBE", "program": "dft", "in_general": "The crystal is relaxed with density functional theory in a plane-wave PAW code, using PBE, a GGA functional, with spin. DFT starts from a learned potential's guess (PET-MAD or PET-OMat) where that lies near the starting structure, and from the starting structure too where the guess goes far. A few collinear magnetic orders are tried wherever a moment survives, and the relaxation keeps the starting symmetry unless such an order lowers it. All this is at 0 K, for perfectly ordered crystals, without zero-point energy, spin–orbit coupling, a Hubbard U or long-range dispersion forces."}, "structure": {"cell": {"a": 4.737, "b": 5.757, "c": 4.97, "beta": 90.65}, "sites": [["Mg", "2e", 0, 0.1727, 0.25], ["W", "2f", 0.5, 0.6814, 0.25], ["O", "4g", 0.2432, 0.1248, 0.6006], ["O", "4g", 0.2853, 0.3923, 0.0628]], "relaxed_in": "PBE", "starting_structure": "a measured one from the Crystallography Open Database", "before_relaxation": {"space_group": "P2/c", "cell": {"a": 4.695, "b": 5.683, "c": 4.937, "beta": 90.93}, "sites": [["Mg", "2e", 0, 0.175, 0.25], ["W", "2f", 0.5, 0.6818, 0.25], ["O", "4g", 0.245, 0.123, 0.599], ["O", "4g", 0.28, 0.394, 0.065]]}}, "values": {"volume_Å3_per_atom": 11.3, "density_g_per_cm3": 6.67, "formation_energy_eV_per_atom": -2.433, "band_gap_eV": 3.33, "least_direct_gap_eV": 3.4, "magnetic_order": "none"}, "measured": ["Measured at an unlisted temperature: a = 4.695 Å, b = 5.683 Å, c = 4.937 Å and β = 90.93° (Zeitschrift für Kristallographie 207, 193, 1993; COD 9013903). The relaxed volume is 2.9% larger. In the measured cell, the relaxed fractional coordinates put every atom within 0.03 Å of its measured place."], "notes_on_the_results": {"notes": ["Relaxed MgWO₄: space group P2/c, 12 atoms in the primitive cell, 11.30 Å³ per atom, 6.67 g/cm³", "Neighbours: Mg has 6 O (2 at 2.08, 2 at 2.10 and 2 at 2.20 Å) [MgO₆ octahedron, angles 78 to 105°]. W has 6 O (2 at 1.80, 2 at 1.92 and 2 at 2.16 Å) [WO₆ octahedron, uneven bonds, angles 74 to 104°]. O1 has 1 W at 1.80 Å and 2 Mg at 2.10 and 2.20 Å. O2 has 2 W at 1.92 and 2.16 Å and 1 Mg at 2.08 Å. The shortest Mg–Mg distance is 3.18 Å, W–W 3.25 Å and Mg–W 3.52 Å.", "Formation energy: −2.433 eV per atom, from hcp Mg (space group P6_3/mmc), bcc W (space group Im-3m) and O₂ molecules.", "Magnetism: no moments survive from a start with parallel spins.", "Band gap (PBE): 3.33 eV, indirect, from the zone-boundary point k = (0.5, 0, 0) to the zone-boundary point k = (0, 0.5, 0). The least direct gap is 3.40 eV, at the zone-boundary point k = (0, 0.5, 0). Here k is in the reciprocal axes of the conventional cell."]}, "run_times": {"this_calculation": ["PBE single point, 2 runs (12 atoms): 6 s (300 k-points) and 7 s (72 k-points, spin-polarised) on 4 vCPUs (Intel Xeon).", "PBE relaxation (12 atoms, 72 k-points, 8 steps): 20 s on 4 vCPUs (Intel Xeon).", "PBE single point with band energies, 3 runs (12 atoms, 72 k-points): from 3 s (bands at 19 k-points) to 9 s (bands at 139 k-points) on 4 vCPUs (Intel Xeon), summing to 16 s.", "Together these used 3.3 vCPU-minutes."]}}